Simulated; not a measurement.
{"formula": "CoGa2Se4", "space_group": "I-4", "property": "refractive index and optical absorption", "method": {"name": "r²SCAN by independent particles, moved to HSE06's gap, without excitons, local fields, phonons or spin–orbit coupling", "program": "dft", "known_error": "We have no test on magnets, and in our tests on 54 other crystals with direct gaps over 1.2 eV, it missed the refractive index measured below the gap by 3% on average."}, "notes": ["In a magnet one shift for all transitions is crude, and those within an ion's own shell, which colour many such crystals, are missing.", "HSE06 can open a false gap in a magnetic chalcogenide, pnictide or intermetallic compound of V, Cr, Fe, Co or Ni that is really a metal, or make a real gap far too wide: in one of our tests three times the measured one.", "The onsets share the error of HSE06's gap. In our tests on 44 magnetic insulators of 3d metals, HSE06 missed the measured gap, mostly an edge of absorption, by 0.7 eV on average, and was usually too wide.", "The remaining notes are on the crystal's structure and ground state.", "r²SCAN can choose the wrong magnetic order, or give one to a crystal that really has none."], "caution": "Some of these results are doubtful; see the notes after them.", "structure": {"cell": {"a": 5.534, "c": 10.927}, "sites": [["Co", "2a", 0, 0, 0], ["Ga", "2b", 0, 0, 0.5], ["Ga", "2c", 0, 0.5, 0.25], ["Se", "8g", 0.2387, 0.2596, 0.8698]], "relaxed_in": "r²SCAN", "starting_structure": "a calculated one from the Alexandria database"}, "values": {"refractive_index_at_long_wavelengths": 2.55, "electronic_permittivity": 6.5, "refractive_index_at_589_nm": 2.75, "refractive_index_at_589_nm_by_polarisation": {"across c": 2.77, "along c": 2.72}, "birefringence_at_long_wavelengths": 0.033, "birefringence_at_589_nm": 0.056, "abbe_number": null, "onset_of_direct_absorption_at_1_per_μm_eV": 2.79, "onset_above_band_gap_eV": 0.12, "onset_of_direct_absorption_at_10_per_μm_eV": 2.92, "direct_absorption_at_589_nm_per_μm": 0, "efficiency_of_an_ideal_solar_cell_0.5_μm_thick_by_direct_absorption_percent": 7.2}, "ground_state": {"method": "r²SCAN", "program": "dft", "energy_above_hull_meV_per_atom": 0, "magnetic_order": "antiferromagnetic"}, "notes_on_the_results": {"notes": ["Every transition is moved up by 1.24 eV, which makes the least direct gap 2.73 eV, as in HSE06. The band gap in HSE06 is 2.67 eV, and without phonons nothing is absorbed between the two.", "The transition across r²SCAN's least direct gap is weak: its Kane energy 2|p|²/m is 0.32 eV, as a mean over polarisations (0.22 across c and 0.54 along c). The first transition at that point whose mean Kane energy is 1 eV or more lies 1.79 eV higher.", "Some polarisation reaches 1 per μm at 2.74 eV, and at 2.83 eV all of them do, a spread of 0.08 eV. By axis, it is first reached at 2.80 eV across c and 2.76 eV along c.", "Up to 10 eV, the mean ε₂, smoothed, has peaks of 4.4 at 3.2 eV and 9.5 at 7.1 eV.", "The mean index rises by 0.2291 from 656 to 486 nm, for an Abbe number of 7.7, which doesn't count, since the crystal absorbs at or near those wavelengths.", "Sunlight (AM1.5G) offers 4.3 mA/cm² above the band gap of 2.67 eV, of which a film 500 nm thick on a mirror, with no reflection at its front, absorbs 3.3 by direct transitions. With only the radiative loss of a perfect absorber with that gap, a film's efficiency would be 7.2%.", "The order of its spins splits polarisations that the given structure makes alike, so the spread of the onsets is unsure, and the birefringence may owe something to that order.", "The remaining notes are on the crystal's structure and ground state.", "Without a U, the gap in r²SCAN of a compound with moments on an open d shell can be several times too narrow."]}, "run_times": {"this_property": ["HSE06 single point with band energies (14 atoms, 24 k-points, bands at 7 k-points, spin-polarised): 1.8 min on 16 vCPUs (AMD EPYC).", "r²SCAN single point with independent-particle optics, 2 runs (14 atoms, 128 k-points, spin-polarised): 2.3 min (1 k-point for the optics, 31 empty bands) and 28 min (72 empty bands) on 16 vCPUs (AMD EPYC).", "Together these used 8.6 vCPU-hours."]}}